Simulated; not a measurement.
{"formula": "Sn2S3", "space_group": "Pnma", "property": "orbital make-up of the electronic states", "method": {"name": "r²SCAN+rVV10, with Löwdin's projections of the states", "program": "our DFT code", "known_error": "In our tests on 61 crystals, our DFT code and VASP agreed within 0.05 eV on a centre and 1 point on a share nine times in ten, but another choice of orbitals often changes a share by 10 to 60% of itself, and typically moves a centre by 0.1 eV, or by 0.3 for an early metal's d and 0.7 for a metal's p."}, "notes": ["Our DFT code projects the states on free atoms' orbitals, made orthogonal by Löwdin's method, and our own script averages over energy, so counts and shares are approximate.", "A shell's centre is the mean energy of the middle 80% of its filled states, over all its element's atoms, and its marks are the means around their 10% and 90% points. Its count includes its share of the bonds, so a formally empty shell has one too.", "Energies are from the valence-band top, and states are counted down to −17 eV. A shell may have gaps between its marks, so its centre is a mean and needn't be a level. Weight in a distant band can pull a mark far out, and the centre too.", "The shares of the highest filled and the lowest empty state are means over any states that are degenerate with them. Those within 0.3 eV can differ, since a flatter band nearby can outweigh that state.", "The rest of the states lies in shells that aren't named, such as most elements' outer s, or in no orbital, as between the atoms.", "These states are calculated without spin–orbit coupling, which would split Sn 5p."], "caution": "The crystal's structure or ground state is in some doubt; see the notes after the results.", "structure": {"cell": {"a": 8.974, "b": 3.758, "c": 14.083}, "sites": [["Sn", "4c", 0.0213, 0.25, 0.1683], ["Sn", "4c", 0.163, 0.25, 0.5517], ["S", "4c", 0.0199, 0.25, 0.3935], ["S", "4c", 0.1633, 0.25, 0.996], ["S", "4c", 0.2844, 0.25, 0.7122]], "relaxed_in": "r²SCAN+rVV10", "starting_structure": "a measured one from the Crystallography Open Database"}, "values": {"filled_shells": {"Sn 5s": {"electrons_per_atom": 1.5, "centre_eV": -6.54, "lower_mark_eV": -12.0, "upper_mark_eV": -1.1}, "Sn 5p": {"electrons_per_atom": 1.8, "centre_eV": null, "lower_mark_eV": null, "upper_mark_eV": -1.6}, "S 3p": {"electrons_per_atom": 4.6, "centre_eV": -3.01, "lower_mark_eV": -6.3, "upper_mark_eV": -1.3}}, "shares_within_0.3_eV_of_the_valence_band_top_percent": {"S 3p": 60, "Sn 5s": 25, "Sn 5p": 12, "the rest": 3}, "shares_within_0.3_eV_of_the_conduction_band_bottom_percent": {"S 3p": 48, "Sn 5s": 34, "Sn 5p": 9, "the rest": 9}, "shares_of_the_highest_filled_state_percent": {"S 3p": 63, "Sn 5s": 25, "Sn 5p": 9, "the rest": 3}, "shares_of_the_lowest_empty_state_percent": {"S 3p": 49, "Sn 5s": 35, "Sn 5p": 8, "the rest": 7}}, "ground_state": {"method": "r²SCAN+rVV10", "program": "our DFT code", "energy_above_hull_meV_per_atom": 0, "magnetic_order": "none"}, "notes_on_the_results": {"notes": ["Part of Sn 5p lies far down, among the s bands, which pull its lower mark down to −13.5 eV, and can pull its centre too, which comes out at −5.52 eV, so neither is given as a value.", "The remaining notes are on the crystal's structure and ground state.", "At its size, the gap in r²SCAN+rVV10 is typically 20 to 40% too narrow, by our tests, and can be under half the real one."]}, "run_times": {"this_property": ["Our DFT code, r²SCAN+rVV10 single point with density of states (20 atoms, 96 k-points, 420-point k-mesh for the density of states): 62 s on 16 vCPUs (Intel Xeon)."]}}